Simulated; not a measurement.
{"formula": "FrIn3I8", "space_group": "P-3m1", "property": "electric field gradients and quadrupole couplings", "method": {"name": "r²SCAN+rVV10", "program": "dft", "known_error": "In our tests on 74 crystals, 83 quadrupole couplings of various elements lay typically 10% from the measured ones, and within 25% four times in five, though small ones can be far off."}, "notes": ["The gradients are for atoms at rest. Vzz is the tensor's principal value of largest size. A coupling is the size of eQVzz/h, for the isotope's tabulated quadrupole moment Q (Stone, IAEA, INDC(NDS)-0833, 2021). A site's number counts its element's sites in the structure's order.", "Spin–orbit coupling is left out, which can move the gradients at and beside In and I. In our tests it moved some heavy elements' by next to nothing, and Bi's in Bi₂Se₃ by over half.", "We haven't compared a gradient at Fr with measurement, so the known error doesn't cover it.", "The remaining notes are on the crystal's structure and ground state.", "Nearly all the compounds of Fr from which the hull is built are copies of like elements' compounds, so a missing competing phase is likelier than usual.", "The gap of a halide in r²SCAN+rVV10 is typically 25 to 35% too narrow, by our tests."], "values": {"sites": {"Fr": {"Vzz_1e21_V_per_m2": -12.6, "asymmetry": 0.0}, "In1": {"Vzz_1e21_V_per_m2": -1.61, "asymmetry": 0.0, "isotope": "115In", "quadrupole_coupling_size_MHz": 30.1, "highest_NQR_line_MHz": 5.02}, "In2": {"Vzz_1e21_V_per_m2": -4.24, "asymmetry": 0.0, "isotope": "115In", "quadrupole_coupling_size_MHz": 79.2, "highest_NQR_line_MHz": 13.2}, "I1": {"Vzz_1e21_V_per_m2": 61.5, "asymmetry": 0.0, "Vzz_axis": "along c (towards a neighbouring In)", "isotope": "127I", "quadrupole_coupling_size_MHz": 1023, "highest_NQR_line_MHz": 307}, "I2": {"Vzz_1e21_V_per_m2": 58.1, "asymmetry": 0.15, "Vzz_axis": "towards a neighbouring In", "isotope": "127I", "quadrupole_coupling_size_MHz": 966, "highest_NQR_line_MHz": 289}}}, "structure": {"cell": {"a": 8.581, "c": 10.804}, "sites": [["Fr", "1a", 0, 0, 0], ["In", "1b", 0, 0, 0.5], ["In", "2d", "1/3", "2/3", 0.1922], ["I", "2d", "1/3", "2/3", 0.9419], ["I", "6i", 0.1623, 0.8377, 0.2881]], "relaxed_in": "r²SCAN+rVV10", "starting_structure": "a guess, made by putting other elements into another crystal's structure, with its cell estimated from like compounds, by learned potentials and a fit to DFT's volumes"}, "ground_state": {"method": "r²SCAN+rVV10", "program": "dft", "energy_above_hull_meV_per_atom": 95, "magnetic_order": "none"}, "notes_on_the_results": {"notes": ["By Löwdin's projections, I1's p orbital along the axis of Vzz holds 1.47 electrons, and the two across it 1.91 each on average; I2's p orbital along the axis of Vzz holds 1.48 electrons, and the two across it 1.91 each on average. These counts move charge from anions to cations, so they compare only between sites with like neighbours, and to about 0.03 electron. In our tests such counts followed large changes of a gradient, but not always those of about 10%."]}, "run_times": {"this_property": ["r²SCAN+rVV10 single point with electric field gradients (12 atoms, 72 k-points): 66 s on 4 vCPUs (Intel Xeon).", "r²SCAN+rVV10 single point (12 atoms, 72 k-points): 75 s on 4 vCPUs (Intel Xeon).", "Together these used 9.4 vCPU-minutes."]}}